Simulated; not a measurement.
{"formula": "ScTi3Sn2C2", "space_group": "P3m1", "property": "Mössbauer parameters", "of": {"nucleus": "119Sn"}, "method": {"name": "r²SCAN", "program": "dft", "known_error": "In our tests its isomer shifts missed 27 measured ones by 0.12 mm/s on average, and its splittings were typically a quarter off, and too large for tin(II)."}, "notes": ["The parameters are for atoms at rest. Velocities are for the γ ray of 23.87 keV. The splitting has the sign of eQVzz, for the excited level's tabulated quadrupole moment Q of −132 mb (Stone, IAEA, INDC(NDS)-0833, 2021). A site's number counts its element's sites in the structure's order.", "The isomer shift is against CaSnO₃ or SnO₂, from the density at the nucleus by a straight line that is fitted to the measured shifts of 27 sites. How well it ranks similar crystals hasn't been tested.", "Spin–orbit coupling is left out, which can move the gradients at and beside Sn. In our tests it moved some heavy elements' by next to nothing, and Bi's in Bi₂Se₃ by over half."], "structure": {"cell": {"a": 3.207, "c": 14.017}, "sites": [["Sc", "1a", 0, 0, 0], ["Ti", "1a", 0, 0, 0.3449], ["Ti", "1b", "1/3", "2/3", 0.5013], ["Ti", "1b", "1/3", "2/3", 0.8323], ["Sn", "1a", 0, 0, 0.667], ["Sn", "1b", "1/3", "2/3", 0.179], ["C", "1c", "2/3", "1/3", 0.4228], ["C", "1c", "2/3", "1/3", 0.9082]], "relaxed_in": "r²SCAN", "starting_structure": "a calculated one from the Open Quantum Materials Database"}, "values": {"sites": {"Sn1": {"isomer_shift_mm_per_s": 2.06, "quadrupole_splitting_mm_per_s": 2.57, "Vzz_1e21_V_per_m2": -31.0, "asymmetry": 0, "Vzz_axis": "along c"}, "Sn2": {"isomer_shift_mm_per_s": 2.13, "quadrupole_splitting_mm_per_s": 2.65, "Vzz_1e21_V_per_m2": -32.0, "asymmetry": 0, "Vzz_axis": "along c"}}, "mean_isomer_shift_mm_per_s": 2.1}, "ground_state": {"method": "r²SCAN", "program": "dft", "energy_above_hull_meV_per_atom": 52, "magnetic_order": "none"}, "notes_on_the_results": {"notes": ["By Löwdin's projections, Sn1's valence shell holds 1.47 s and 2.93 p electrons, of which the p orbital along the axis of Vzz holds 1.27 electrons, and the two across it 0.83 each on average; Sn2's valence shell holds 1.48 s and 2.94 p electrons, of which the p orbital along the axis of Vzz holds 1.29 electrons, and the two across it 0.82 each on average. These counts move charge from anions to cations, so they compare only between sites with like neighbours, and to about 0.03 electron. In our tests such counts followed large changes of a gradient, but not always those of about 10%. In a few test crystals an s electron was worth about +3.6 mm/s of shift, and a p electron −0.4."]}, "run_times": {"this_property": ["r²SCAN single point with electric field gradients, 2 runs (8 atoms): 18 s (1,800 k-points) and 41 s (3,528 k-points) on 16 vCPUs (Intel Xeon).", "r²SCAN single point (8 atoms, 900 k-points): 65 s on 4 vCPUs (Intel Xeon).", "Together these used 20 vCPU-minutes."]}}